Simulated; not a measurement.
{"formula": "LiH", "space_group": "Fm-3m", "property": "sound speeds, the Debye temperature, and rough estimates of the thermal conductivity", "method": {"name": "Christoffel's equation for sound, starting from the crystal as relaxed in vdW-DF3-opt2", "program": "VASP 6.6.1", "run_in": "vdW-DF3-opt2", "by_quantity": ["Debye temperature, longitudinal speed of sound, transverse speed of sound: vdW-DF3-opt2, from the elastic constants"], "in_general": "The elastic constants, from strained cells in the ground state's own method, give the speeds and the Debye temperature. Cahill's model gives the conductivity of a glass, and Slack's formula a rough one for the crystal, with no scattering calculated and the anharmonicity guessed from Poisson's ratio. In our test on 51 measured crystals, with r²SCAN's elastic constants, Slack's was typically off by a factor of 2.6, either way. The ground state's own program gives the stresses. Our own scripts fit the elastic constants to them, and apply the published formulas."}, "values": {"longitudinal_sound_speed_of_a_polycrystal_in_km/s": 10.63, "shear_sound_speed_of_a_polycrystal_in_km/s": 7.28, "Debye_mean_of_the_sound_speeds_in_km/s": 7.9, "highest_sound_speed_in_any_direction_in_km/s": 11.11, "lowest_sound_speed_in_any_direction_in_km/s": 6.57, "acoustic_impedance_of_a_polycrystal_in_MRayl": 8.8, "Debye_temperature_from_the_elastic_constants_in_K": 1179, "least_lattice_thermal_conductivity_at_300_K_by_Cahill's_model_in_W/(m_K)": 1.89, "lattice_thermal_conductivity_at_300_K_by_Slack's_formula_in_W/(m_K)": 122.5}, "structure": {"cell": {"a": 3.991}, "sites": [["Li", "4a", 0, 0, 0], ["H", "4b", 0.5, 0.5, 0.5]], "relaxed_in": "vdW-DF3-opt2", "starting_structure": "a measured one, of the deuterated compound, from the Crystallography Open Database"}, "notes_on_the_results": {"notes": ["Sound, from the elastic constants by VASP's vdW-DF3-opt2: in a polycrystal 10.63 km/s lengthwise and 7.28 in shear, from a bulk modulus of 35.3 GPa, a shear modulus of 44.0 GPa and a density of 0.83 g/cm³. Its acoustic impedance is 8.8 MRayl.", "The three waves' speeds in km/s are 10.00, 7.79 and 7.79 along a. Over all directions they range from 6.57 to 11.11.", "Debye temperature: 1179 K, from a mean speed of 7.90 km/s, which is over the single crystal's directions and weights the slowest waves most.", "Cahill's model gives 1.89 W/(m K) at 300 K for the conductivity that its lattice would have as a glass, which is roughly the least that it could have.", "Slack's formula gives 120 W/(m K) at 300 K, for 2 atoms in the primitive cell and a Grüneisen parameter of 0.87, which is only guessed from Poisson's ratio, 0.06. No scattering of phonons was calculated."]}, "run_times": {"this_calculation": ["The learned potential PET-OMat, finite-difference Hessian to precondition DFT's relaxation, 2 runs (2 atoms): 1 s each on 4 vCPUs (AMD EPYC).", "VASP, vdW-DF3-opt2 relaxation in a fixed cell for the elastic constants, 2 runs (2 atoms, 10×10×10 k-mesh, 1 step): 10 to 11 s each on 16 vCPUs (AMD EPYC).", "Together these used 5.7 vCPU-minutes."]}}